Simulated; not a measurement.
{"formula": "Ni2TaGa", "space_group": "Fm-3m", "property": "phonon-limited electrical resistivity", "method": {"name": "An attempt at harmonic phonons and their coupling to the electrons by linear response in r²SCAN, without spin–orbit coupling", "program": "dft", "known_error": "In our tests, several metals that have been made had an imaginary phonon in PBEsol, and of the 48 that didn't, three had one in r²SCAN."}, "notes": ["The remaining notes are on the crystal's structure and ground state.", "A real form can lie above another if it is made at high pressure or temperature. DFT can also misrank two forms, as r²SCAN puts rutile above anatase, and hcp Co above bcc."], "structure": {"cell": {"a": 5.922}, "sites": [["Ni", "8c", 0.25, 0.25, 0.25], ["Ta", "4a", 0, 0, 0], ["Ga", "4b", 0.5, 0.5, 0.5]], "relaxed_in": "r²SCAN", "starting_structure": "a measured one from the Crystallography Open Database"}, "values": {"resistivity_300K_microohm_cm": null}, "ground_state": {"method": "r²SCAN", "program": "dft", "energy_above_hull_meV_per_atom": 37, "magnetic_order": "none"}, "notes_on_the_results": {"notes": ["No value is given. In r²SCAN it has an imaginary harmonic phonon, of 0.7i meV at q = (0.67, 0.67, 0) in the reciprocal axes of the cell that is given, which is small enough to be an error of the meshes or the functional. In that phonon, Ni has 77% of the atoms' mean square displacement, Ga 12% and Ta 11%. Of the mean square motion between Ni and its nearest neighbours (Ta and Ga), 7% is along the bonds and the rest across them. There were 2 runs, in which the phonons' mesh, the k-points and the Fermi surface's mesh stood for supercells of the following widths. At 13, 38 and 101 Å, a calculated phonon was imaginary, at 0.5i meV. At 13, 50 and 101 Å, a calculated phonon was imaginary, at 0.7i meV. Spin–orbit coupling is left out, which may matter with Ta.", "The remaining notes are on the crystal's structure and ground state.", "The crystal lies 37 meV per atom above another structure of this formula, one from Alexandria in space group P6_3/mmc."]}, "run_times": {"this_property": ["r²SCAN single point (4 atoms, 6×6×6 k-mesh): 4 s on 4 vCPUs (Intel Xeon 6975P-C).", "r²SCAN relaxation, 2 runs (4 atoms): 4 s (9×9×9 k-mesh, 4 steps) and 10 s (16×16×16 k-mesh, 3 steps) on 4 vCPUs.", "r²SCAN DFPT electron–phonon coupling with its ground state, Boltzmann resistivity and Eliashberg equations, stopped early after an imaginary phonon, 2 runs (4 atoms, 3×3×3 q-mesh): 11 min (12×12×12 k-mesh) and 11 min (9×9×9 k-mesh) on 16 vCPUs (AMD EPYC).", "Together these used 5.9 vCPU-hours."]}}